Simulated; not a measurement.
{"formula": "Rh5Pt6In", "space_group": "Cmmm", "property": "Bader charges", "method": {"name": "r²SCAN, with Bader's analysis of the density", "program": "our DFT code", "known_error": "In our tests on over 100 crystals, our DFT code's and VASP's mean charges of an element differed by 0.01 e in the median, and by about 0.3 e at most, in perchlorates, where our DFT code's match a calculation with all the electrons."}, "notes": ["Sites are numbered by element in the order of the structure's list, and are given only where an element's atoms differ by 0.05 e or more.", "A Bader charge is not an oxidation state: in a salt it's usually smaller, and in an alloy it also counts how the atoms share the space.", "Our own script averages the atoms' charges, and gives any maximum of the density on a bond between two like atoms of a non-metal or metalloid to those atoms.", "Electrons between the atoms, as in an electride, count as an atom's unless the density has a maximum there.", "The values leave out spin–orbit coupling.", "The remaining notes are on the crystal's structure and ground state.", "The magnetic orders were compared without spin–orbit coupling, which is strong on Rh, and can change which is lowest.", "r²SCAN can give a metal moments that are too large, or that the real one lacks, and can choose the wrong order."], "caution": "The crystal's structure or ground state is in some doubt; see the notes after the results.", "values": {"mean_charges_e": {"Rh": 0.15, "Pt": -0.3, "In": 1.02}, "charges_of_unlike_sites_e": {"Rh1": 0.24, "Rh2": 0.2, "Rh3": 0.06, "Pt1": -0.34, "Pt2": -0.28}, "mean_basin_volumes_Å3": {"Rh": 13.9, "Pt": 16.3, "In": 12.8}}, "structure": {"cell": {"a": 3.901, "b": 11.698, "c": 7.909}, "sites": [["Rh", "2a", 0, 0, 0], ["Rh", "4i", 0, 0.3334, 0], ["Rh", "4j", 0, 0.3301, 0.5], ["Pt", "4l", 0, 0.5, 0.2413], ["Pt", "8n", 0, 0.1684, 0.2472], ["In", "2d", 0, 0, 0.5]], "relaxed_in": "r²SCAN", "starting_structure": "a calculated one from the Alexandria database"}, "ground_state": {"method": "r²SCAN", "program": "our DFT code", "energy_above_hull_meV_per_atom": 44, "magnetic_order": "ferromagnetic", "kind_of_order_is_decided_in_this_method": false}, "notes_on_the_results": {"notes": ["The remaining notes are on the crystal's structure and ground state.", "The magnetic order is undecided, since the lowest states are too close to rank with confidence."]}, "run_times": {"this_property": ["Our DFT code, r²SCAN single point with Bader charges (12 atoms, 600 k-points, spin-polarised): 1.9 min on 16 vCPUs (Intel Xeon)."]}}